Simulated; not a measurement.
{"formula": "Sr3Cu4Ga4", "space_group": "Immm", "property": "electric field gradients and quadrupole couplings", "method": {"name": "r²SCAN", "program": "dft", "known_error": "In our tests on 74 crystals, 83 quadrupole couplings of various elements lay typically 10% from the measured ones, and within 25% four times in five, though small ones can be far off."}, "notes": ["The gradients are for atoms at rest. Vzz is the tensor's principal value of largest size. A coupling is the size of eQVzz/h, for the isotope's tabulated quadrupole moment Q (Stone, IAEA, INDC(NDS)-0833, 2021). A site's number counts its element's sites in the structure's order."], "caution": "Some of these results are doubtful; see the notes after them.", "values": {"sites": {"Sr1": {"Vzz_1e21_V_per_m2": 1.78, "asymmetry": 0.55, "isotope": "87Sr", "quadrupole_coupling_size_MHz": 13.1, "highest_NQR_line_MHz": 2.13}, "Sr2": {"Vzz_1e21_V_per_m2": 1.65, "asymmetry": 0.13, "isotope": "87Sr", "quadrupole_coupling_size_MHz": 12.2, "highest_NQR_line_MHz": 2.02}, "Cu1": {"Vzz_1e21_V_per_m2": 2.55, "asymmetry": 0.01, "Vzz_axis": "along c", "isotope": "63Cu", "quadrupole_coupling_size_MHz": 13.6, "highest_NQR_line_MHz": 6.8}, "Cu2": {"Vzz_1e21_V_per_m2": 5.59, "asymmetry": 0.22, "Vzz_axis": "along b", "isotope": "63Cu", "quadrupole_coupling_size_MHz": 29.7, "highest_NQR_line_MHz": 15.0}, "Ga1": {"Vzz_1e21_V_per_m2": 7.52, "asymmetry": 0.02, "isotope": "69Ga", "quadrupole_coupling_size_MHz": 31.1, "highest_NQR_line_MHz": 15.5}, "Ga2": {"Vzz_1e21_V_per_m2": -1.38, "asymmetry": 0.39, "isotope": "69Ga", "quadrupole_coupling_size_MHz": 5.69, "highest_NQR_line_MHz": 2.92}}}, "structure": {"cell": {"a": 4.36, "b": 4.382, "c": 24.812}, "sites": [["Sr", "2a", 0, 0, 0], ["Sr", "4j", 0.5, 0, 0.1509], ["Cu", "4i", 0, 0, 0.2484], ["Cu", "4j", 0.5, 0, 0.3986], ["Ga", "4i", 0, 0, 0.4475], ["Ga", "4j", 0.5, 0, 0.2964]], "relaxed_in": "r²SCAN", "starting_structure": "a calculated one from the Alexandria database"}, "ground_state": {"method": "r²SCAN", "program": "dft", "energy_above_hull_meV_per_atom": 55, "magnetic_order": "none"}, "notes_on_the_results": {"notes": ["By Löwdin's projections, Cu1's d orbitals hold 9.71 electrons, and dxy + dx²−y² − (dxz + dyz)/2 − dz² is −0.02, with z along the axis of Vzz; Cu2's d orbitals hold 9.73 electrons, and dxy + dx²−y² − (dxz + dyz)/2 − dz² is −0.05, with z along the axis of Vzz. These counts move charge from anions to cations, so they compare only between sites with like neighbours, and to about 0.03 electron. A positive imbalance makes Vzz more positive, but uneven p orbitals, which aren't counted, often outweigh it.", "At Sr1, Sr2, Ga1 and Ga2, a coarser mesh of k-points may change the gradient by up to a quarter, or by 0.04 × 10²¹ V/m² where it is small.", "The remaining notes are on the crystal's structure and ground state.", "The crystal's relaxation began in space group C2/m with 11 atoms in the primitive cell, and ended within 0.03 Å of the higher symmetry of space group Immm."]}, "run_times": {"this_property": ["r²SCAN single point with electric field gradients, 2 runs (11 atoms): 17 s (400 k-points) and 33 s (880 k-points) on 16 vCPUs (AMD EPYC).", "r²SCAN single point (11 atoms, 400 k-points): 24 s on 16 vCPUs (AMD EPYC).", "Together these used 20 vCPU-minutes."]}}